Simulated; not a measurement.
{"film": "amorphous In–Ga–Zn oxide (In:Ga:Zn = 3:2:1)", "defect": "one H in an oxygen vacancy", "series": "Single H atoms in oxygen vacancies in amorphous In–Ga–Zn oxide (In:Ga:Zn = 3:2:1), from site to site", "method": "Plane-wave PAW DFT in our DFT code, at the one k-point (¼, ¼, ¼) and at the film's own fixed lattice. r²SCAN found the structures, with the middle of a smooth cutoff at 330 eV in the searches and then at 540 eV. HSE06, DD-PBE0 and HISS are single points at those structures, at 510 eV. DD-PBE0 has 1/ε∞ = 0.267 of exact exchange, by the film's calculated ε∞, and HISS is a double range-separated hybrid. An even number of electrons was relaxed without spin, and then tested for a lower magnetic state in r²SCAN, but in the hybrids only at saddles with a narrow gap. \"HSE06, relaxed\" is no single point, but has each structure converged again in HSE06. At each charge DFT relaxed starting structures about the site, and for a full shell that stayed there a learned potential proposed more. The lowest form at the site was taken, which needn't be the lowest in the cell. Where hops were searched, it then settled, step by step, into any lower minimum that it reaches with its electrons kept, either over less than 0.2 eV or, if that minimum is no hop away, by a way no higher than its lowest hop. Values are for the settled form unless they say otherwise. Only forms with the H on metal were searched, and a hydroxyl beside trapped electrons may lie lower. Further electrons count as the defect's if a metal within 4.2 Å of the H has a good share of them, so their trap may be a new bond beside it. Some starts at −1 moved metals or an O by 1 to 3 Å to make room for one, and how fast such a form arises is unknown. The learned potential followed up only the first round of those starts, and only where that gave a new or lower form. A formation energy has the Fermi level at the conduction edge, counts O from ½O₂ and H from ½H₂ at rest, and has Kumagai and Oba's correction for a charge's images. A level (q/q′) is the Fermi level at which those charges tie. Levels are counted from the same method's conduction edge in the perfect cell, with its atoms at rest, so a negative one is in the gap and a positive one in the band. That edge is at Γ, from a 2×2×2 mesh. Electrons that spread over more than a quarter of the atoms are the band's, and give no value. Atoms' shares and charges, lengths and harmonic wavenumbers are r²SCAN's. A free energy adds the ideal gas and three modes for each atom that comes or goes, and no other change in the film's vibrations or edges. To see whether the glass itself had relaxed, each full shell's form was undone, with any missing O put back in the best of up to 25 holes. A form one hop away wasn't, and may include such a gain. It's the end of one of the lowest few hops, and others may end lower. In, Ga and Zn count as bonded to O within 2.65, 2.35 and 2.5 Å, and to H within 2.45, 2.2 and 2.25. A bond to O is broken or made if it passes that by 0.15 Å on both sides. Coordinates are in Å from the O, the vacant site, the H or the middle of two H.", "film's_making": "The film is modelled by 8 cubic, periodic and stoichiometric cells of 174 atoms, with no surface and no hydrogen of their own. A learned potential cooled each from a melt, at 10 K/ps from 1,900 to 700 K, at no pressure. r²SCAN relaxed the cells to zero pressure, though a cube keeps a shear stress of about 1 GPa, and aged them: it put a vacancy (neutral, and +2) or a proton at each O, or a hydride beside each metal atom, relaxed, undid that and relaxed again, and kept any form that was over 0.04 eV lower with no O–O or metal–metal bond. A wider search can still find lower ones. A sputtered or ALD film isn't made so, and its structure may differ.", "known_errors": "At 34 sites r²SCAN's search was repeated with twice the effort and another seed. Of their 60 forms, 49 kept their energy within 0.05 eV. Seven came out lower, by up to 0.4 eV (about 30% of r²SCAN's gap), and four higher, by up to 0.75. Forms in five compositions were relaxed again in cells eight times as large, in r²SCAN at the lower cutoff and with no new search. Some bare vacancies then gave their electrons to the band, and fell by 0.4 to 1.5 eV (30% of r²SCAN's gap or more), so the small cell can hold forms that a film wouldn't. They were all three neutral ones whose filled level lay within 0.3 eV of the conduction edge, three of 13 from there to 0.7, and seven of nine at +1 within 0.6, but none of 13 deeper forms. With electrons kept at the defect, 39 levels moved by 0.05 eV (root mean square; 4% of that gap), and 81 formation energies by 0.06, but 20 others, in which more than five atoms move over 0.5 Å, by 0.18 (15%). At the same structures, 16 r²SCAN levels differed in VASP by 0.04 eV, and 40 formation energies by 0.07 (root mean squares; 3 and 5% of the gap). From each method's conduction edge, 29 levels lay on average 0.57 eV higher in r²SCAN than in the RPA with G₀W₀'s edge, and 0.40 higher in HSE06 (19 and 14% of G₀W₀'s gap). DD-PBE0's and HISS's differed from the RPA's by 2 and 5% of it (root mean squares), though their gaps are 17% wider. Those tests were made before starts that rearrange the film were added at −1. With about twice the starts, that form's energy then stayed within 0.05 eV at 11 of 16 sites, fell at two, by up to 0.7 eV (about half of r²SCAN's gap), and rose at three, by up to 0.5. In cells eight times as large, 20 forms with two electrons trapped beside one H were relaxed again too. Five of the nine whose filled level lay over r²SCAN's conduction edge or within 0.3 eV of it gave them to the band, but none of 11 deeper ones. With their electrons kept, their levels moved by 0.05 eV (root mean square; 3% of r²SCAN's gap). ", "lab_check": "We found no measured thermodynamic level or formation energy of this defect in an amorphous film, so those and their trends with composition are unchecked. In crystalline ZnO, r²SCAN makes H on an O site a shallow donor, as is observed. Five of hydrogen's harmonic wavenumbers in crystalline ZnO and In₂O₃ were 5.3% from measured ones in r²SCAN (root mean square, with the stretches' anharmonicity taken out), which just misses our bar of 5%. This defect's two were 8% low and 5% high. HSE06's gap of amorphous InGaZnO₄ is 21% under measured ones, and DD-PBE0's and HISS's are 8 to 9% over.", "cell": {"atoms": "In36 Ga24 Zn12 O102", "side_Å": 12.98, "film's_density_g/cm³": 6.15}, "site": "cell 5, site 109 (InGa2Zn), an O that was chosen at random, apart from its cell's others", "that_O_in_the_perfect_film": {"its_metals_(and_how_many_O_each_has)": "Ga at 1.88 Å (4 O), Zn at 2.15 Å (5 O), In at 2.17 Å (6 O), Ga at 2.25 Å (6 O)", "Bader_charge_e": -1.31, "electron's_potential_energy_over_the_mean_at_O_eV": -0.23, "atoms_within_3.5_Å_xyz": "O 0.00 0.00 0.00; Ga -0.55 0.80 -1.61; Zn 2.02 0.56 -0.50; In -1.52 -1.33 0.79; Ga -0.35 1.08 1.95; O -0.31 -0.81 2.57; O 0.97 1.82 -1.83; O -2.32 0.53 1.49; O -0.54 2.67 0.95; O -0.80 -0.43 -2.96; O 2.09 -0.78 -2.26; O -1.76 2.20 -1.57; O 1.47 1.31 2.67"}, "cell's_gap_eV": {"r²SCAN": 1.36, "HSE06": 2.47, "DD-PBE0": 3.33, "HISS": 3.4, "HSE06, relaxed": 2.52}, "calculated_static_permittivity_in_the_correction": 14.0, "charges": [{"charge": "+1", "starting_structures": "25", "hydrogen_is": "H on metal", "hydrogen": [{"nearest_O_Å": 2.68, "its_metals": "Ga at 1.63 Å (3 O), In at 2.02 Å (5 O)", "Bader_charge_e": -0.47}], "from_the_chosen_site_Å": 0.76, "film's_change": {"furthest_move": "O by 0.38 Å", "bonds_broken": "1 Ga–O"}, "atoms_within_3.5_Å_xyz": "H 0.00 0.00 0.00; Ga -0.03 1.02 -1.27; In -1.15 -1.06 1.28; O -0.22 -0.17 -2.67; O 0.33 -0.35 2.75; O 1.55 1.95 -1.32; O -2.09 0.71 1.88; O 0.01 2.64 1.22; O -2.30 -1.82 -0.32; O -1.16 2.48 -1.22; Ga 0.45 1.56 2.59; Zn 2.93 0.93 -0.25; In -2.02 -1.27 -2.27; O 2.69 -0.51 -1.88; In -2.12 2.61 0.94", "H's_wavenumbers_cm⁻¹": [1703, 737, 679], "formation_energy_eV": {"r²SCAN": 3.12, "HSE06": 3.12, "DD-PBE0": 3.5, "HISS": 3.65, "HSE06, relaxed": 3.15}, "of_which_the_images'_correction_in_r²SCAN_eV": 0.1, "a_lower_form_one_hop_away": {"hop": "from H on metal to a hydroxyl", "barrier_in_r²SCAN_eV": 1.38, "formation_energy_eV": {"r²SCAN": 2.42, "HSE06": 2.37, "DD-PBE0": 2.75, "HISS": 3.01, "HSE06, relaxed": 2.39}}, "to_add_for_a_free_energy_eV": {"for its O, against 0.2 bar of O₂": {"100 °C": -0.38}, "for its H, against 0.05 bar of H₂": {"100 °C": 0.31, "250 °C": 0.43}, "note": "Those two gases can't be in equilibrium together. In H₂, water sets a far lower potential for O, which wasn't calculated."}}, {"charge": "0", "starting_structures": "9, of which 6 gave electrons to the conduction band", "hydrogen_is": "H on metal", "hydrogen": [{"nearest_O_Å": 2.538, "its_metals": "Zn at 1.77 Å (5 O), In at 2.19 Å (4 O)", "Bader_charge_e": -0.42}], "trapped_electrons": {"of_the_highest_filled_level": "Ga with 3 O has 19% (and gains 0.39 e), In with 4 O has 12% (and gains 0.38 e)", "closest_of_those_metals": "Ga–In at 2.89 Å, against 3.35 in the perfect film"}, "from_the_chosen_site_Å": 0.7, "film's_change": {"furthest_move": "O by 0.61 Å", "move_over_0.5_Å": "1 O", "bonds_broken": "1 In–O and 1 Ga–O", "bonds_made": "1 In–O and 1 Ga–O"}, "trapped_electrons'_Kohn–Sham_level_eV": {"r²SCAN": -0.19, "HSE06": -0.76, "DD-PBE0": -1.56, "HISS": -1.41, "HSE06, relaxed": -0.69}, "formation_energy_eV": {"r²SCAN": 4.44, "HSE06": 4.38, "DD-PBE0": 4.42, "HISS": 4.77, "HSE06, relaxed": 4.37}}, {"charge": "−1", "starting_structures": "71, of which 37 gave electrons to the conduction band, 5 trapped their charge elsewhere in the film and 2 went to another place or bonding", "hydrogen_is": "H on metal", "hydrogen": [{"nearest_O_Å": 2.344, "its_metals": "Zn at 1.69 Å (5 O), Ga at 1.77 Å (4 O)", "Bader_charge_e": -0.51}], "trapped_electrons": {"of_the_highest_filled_level": "Ga with 3 O has 17% (and gains 0.58 e), In with 4 O has 16% (and gains 0.59 e)", "closest_of_those_metals": "Ga–In at 2.68 Å, against 3.35 in the perfect film"}, "from_the_chosen_site_Å": 1.29, "film's_change": {"furthest_move": "O by 0.65 Å", "move_over_0.5_Å": "1 O", "bonds_broken": "2 In–O and 1 Ga–O", "bonds_made": "1 Ga–O"}, "atoms_within_3.5_Å_xyz": "H 0.00 0.00 0.00; Zn 1.14 0.34 -1.20; Ga -0.91 0.87 1.25; O -1.31 -0.99 1.67; O 0.69 1.27 2.14; O 1.76 1.94 -0.11; Zn 2.26 0.29 1.33; O -1.66 2.15 0.13; O 2.59 -0.83 -0.36; O -0.18 1.35 -2.44; In -2.44 -1.43 -0.36; Ga -1.75 0.33 -2.26; Ga 0.12 -2.09 2.04; O 0.73 -3.13 0.66; O 1.00 -1.09 -3.00; O 1.63 -1.28 2.66; Ga 2.25 -2.64 -0.30", "H's_wavenumbers_cm⁻¹": [1605, 919, 715], "trapped_electrons'_Kohn–Sham_level_eV": {"r²SCAN": -0.7, "HSE06": -1.36, "DD-PBE0": -2.16, "HISS": -2.01, "HSE06, relaxed": -1.37}, "formation_energy_eV": {"r²SCAN": 4.2, "HSE06": 3.86, "DD-PBE0": 3.52, "HISS": 3.83, "HSE06, relaxed": 3.82}, "of_which_the_images'_correction_in_r²SCAN_eV": 0.08, "to_add_for_a_free_energy_eV": {"for its O, against 0.2 bar of O₂": {"100 °C": -0.38}, "for its H, against 0.05 bar of H₂": {"100 °C": 0.32}, "note": "Those two gases can't be in equilibrium together. In H₂, water sets a far lower potential for O, which wasn't calculated."}}], "level_(+1/−1)_from_the_conduction_edge_eV": {"r²SCAN": 0.54, "HSE06": 0.37, "DD-PBE0": 0.01, "HISS": 0.09, "HSE06, relaxed": 0.33}, "that_level_with_the_lower_forms_one_hop_away_eV": {"r²SCAN": 0.89, "HSE06": 0.75, "DD-PBE0": 0.38, "HISS": 0.41, "HSE06, relaxed": 0.72}, "stable_charge_at_the_conduction_edge,_before_any_hop": {"r²SCAN": "+1", "HSE06": "+1", "DD-PBE0": "+1", "HISS": "+1", "HSE06, relaxed": "+1"}, "those_methods_agree_on_it": true, "formation_energy_of_this_site's_vacancy_with_no_H,_before_any_settling_elsewhere,_by_charge_eV": {"+2": {"r²SCAN": 3.37, "HSE06": 3.43, "DD-PBE0": 4.17, "HISS": 4.32, "HSE06, relaxed": 3.5}, "0": {"r²SCAN": 3.2, "HSE06": 3.0, "DD-PBE0": 3.04, "HISS": 3.36, "HSE06, relaxed": 3.0}}, "energy_of_filling_it_from_H₂,_for_each_H,_with_electrons_at_the_conduction_edge_eV": {"from charge 0 to +1": {"r²SCAN": -0.09, "HSE06": 0.12, "DD-PBE0": 0.46, "HISS": 0.29, "HSE06, relaxed": 0.15}, "from charge +2 to +1": {"r²SCAN": -0.25, "HSE06": -0.31, "DD-PBE0": -0.68, "HISS": -0.67, "HSE06, relaxed": -0.34}}, "notes": ["At charge 0, in r²SCAN, the highest filled level lies over the conduction edge or within 0.6 eV of it, so in a larger cell the band may take its electrons."], "note_on_the_runs": "A run of rough relaxations has up to four, with the time of all and the steps of the longest.", "run_times": ["rough r²SCAN relaxations of a search, in our DFT code, 38 runs (174 atoms): 57 to 1,221 s each on 4 vCPUs (AMD EPYC, Intel Xeon).", "relaxations with a learned potential, and not DFT, 2 runs (174 atoms): 7 s each on one shared H100.", "r²SCAN relaxation and single point, in our DFT code, 5 runs (174 atoms): 168 to 841 s each on 8 vCPUs (AMD EPYC, Intel Xeon).", "single points in HSE06, DD-PBE0, HISS, with the search for lower states, in our DFT code (174 atoms): 852 s on 16 vCPUs (AMD EPYC).", "HSE06 relaxation and single point, in our DFT code, 4 runs (174 atoms): 24 to 70 s each on one H100.", "r²SCAN force constants by finite differences, in our DFT code, 3 runs (174 atoms): 203 to 283 s each on 8 vCPUs (AMD EPYC, Intel Xeon).", "single points in HSE06, DD-PBE0, HISS, with the search for lower states, in our DFT code, 3 runs (174 atoms): 41 to 146 s each on one H100.", "the molecule O₂ in each method, in our DFT code (2 atoms): 291 s on 8 vCPUs (AMD EPYC).", "the molecule H₂ in each method, in our DFT code (2 atoms): 179 s on 8 vCPUs (AMD EPYC).", "single points in r²SCAN, HSE06, DD-PBE0, HISS, with the search for lower states, in our DFT code (174 atoms): 139 s on one H100.", "single points in HSE06, with the search for lower states, in our DFT code (174 atoms): 41 s on one H100."]}